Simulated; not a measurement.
{"material": "amorphous Ge₃₂Sb₁₆Se₃₁Te₂₁", "family": "infrared chalcogenide glasses", "design": {"base": "Ge", "second": "Sb", "second_percent": 16, "third": "Se", "third_percent": 31, "fourth": "Te", "fourth_percent": 21}, "nominal_atomic_percent": {"Ge": 32.0, "Sb": 16.0, "Se": 31.0, "Te": 21.0}, "method": "One cell of this glass, which learned potentials quenched from the melt and DFT then relaxed. One cell's values scatter about the glass's. The melts were cooled under a load, which was chosen to bring six trial glasses near their measured densities. So fast a quench leaves more disorder than a real glass has, and the composition may really crystallise or unmix. VASP then calculated the cells in r²SCAN+rVV10 at one k-point, without spin. A learned potential proposes how the ions follow a strain or a field, and directions in which it slides are pinned. That can leave one cell's modulus a fifth too high. The moduli are Voigt's averages, an upper bound. Neighbours are counted within 0.4 Å of the sum of their covalent radii but not across four-membered rings, and their means are over the atoms. The mean bond length averages each kind of bond's median. The formation energy is from the elements' crystals and molecules, with no correction. The electrons' responses are plain r²SCAN's. The spectrum is of independent electrons on a finer mesh, with the empty bands raised by HSE06's shift. Tauc's line is fitted where α is 100,000 to 400,000 per cm. The index is at 1550 nm, from that spectrum alone. The index leaves out the defects' absorption, below the Tauc gap or under 0.25 eV in r²SCAN. A nearly gapless cell's index can be a fifth from the others'.", "check_against_measurements": {"summary": "Against measurements on chalcogenide films and glasses, this method's mean error, and its root-mean-square error in a change, were: density 3% low and 4% (32 cases, and 1 with no value); Young's modulus 14% low and 20% (32 cases); index 7% high and 11% (18 cases); dielectric constant κ 4% high and 24% (8 cases, and 2 with no value); Tauc gap 22% low and 29% (27 cases). Over amorphous materials of all sorts, they were 1% high and 2% for 50 bond lengths, and 1% high and 13% for 53 coordination numbers. Between like materials the Tauc gap did no better than predicting no change. There were too few cases to judge dielectric constant κ. No formation energy or thermal conductivity was compared.", "properties": {"density": {"bar": "met", "least_change_taken_as_resolved": "10%"}, "Young's modulus": {"bar": "missed, with an error in a change of 20%, against a bar of 13% and 44% for predicting no change", "least_change_taken_as_resolved": "22%"}, "refractive index": {"bar": "missed, with an error in a change of 11%, against a bar of 3.5% and 22% for predicting no change", "least_change_taken_as_resolved": "13%"}, "mean bond length": {"bar": "missed, with an error in a change of 2.7% among films, against a bar of 2% and 22% for predicting no change", "least_change_taken_as_resolved": "4%"}, "mean coordination number": {"bar": "missed, with an error in a change of 13% (15% among films), against a bar of 10% and 69% for predicting no change", "least_change_taken_as_resolved": "17%"}}, "failed": {"Tauc gap, between like materials": "an error in a change of 29%, against a bar of 9% and 24% for predicting no change"}}, "atoms_in_the_cell": {"Ge": 32, "Sb": 16, "Se": 31, "Te": 21}, "density_g_per_cm3": 5.25, "youngs_modulus_gpa": 26.18, "mean_coordination": 2.84, "mean_bond_length_angstrom": 2.626, "formation_energy_ev_per_atom": -0.068, "static_dielectric_constant": 28.091, "refractive_index": 3.963, "tauc_gap_ev": 0.734, "bulk_modulus_gpa": 20.407, "shear_modulus_gpa": 10.177, "electronic_dielectric_constant": 13.956, "hse06_gap_between_levels_at_gamma_ev": 0.931, "failures": [], "structure_from_the_learned_potential": {"cubic_cell_side_angstrom": 14.295, "positions_angstrom": {"Ge": [[9.909, 9.327, 3.317], [4.616, 3.591, 0.728], [0.651, 4.702, 11.475], [3.207, 0.608, 11.201], [8.884, 5.847, 13.814], [5.92, 11.628, 5.966], [4.369, 10.651, 14.041], [8.254, 10.829, 5.634], [0.092, 3.119, 1.028], [12.642, 6.819, 0.512], [7.62, 11.304, 0.596], [13.502, 4.22, 4.314], [0.441, 13.349, 4.971], [0.415, 4.303, 7.407], [6.784, 0.762, 6.068], [5.5, 1.266, 9.483], [3.285, 7.251, 1.224], [10.028, 13.872, 0.372], [5.716, 2.774, 12.939], [12.336, 13.69, 1.953], [13.184, 10.724, 2.657], [2.458, 10.029, 3.423], [8.411, 7.78, 12.058], [2.153, 6.142, 8.055], [11.279, 10.368, 0.041], [5.265, 8.135, 9.542], [12.154, 6.734, 11.385], [6.217, 4.872, 2.026], [1.525, 1.865, 2.65], [1.087, 10.547, 13.434], [6.985, 4.719, 10.291], [0.413, 2.62, 12.887]], "Sb": [[8.683, 4.096, 1.578], [2.989, 11.696, 7.828], [13.053, 0.634, 11.859], [9.046, 14.147, 10.774], [0.902, 8.636, 10.043], [0.368, 0.386, 8.48], [8.021, 4.283, 5.72], [9.538, 0.859, 7.251], [9.892, 5.453, 3.777], [3.457, 9.984, 10.571], [2.443, 14.279, 6.477], [11.191, 2.904, 4.315], [8.815, 7.049, 8.146], [10.795, 10.344, 10.05], [5.211, 7.31, 4.491], [11.831, 11.263, 6.282]], "Se": [[4.768, 3.455, 10.844], [11.26, 5.243, 13.376], [3.204, 8.788, 13.032], [8.548, 8.481, 5.126], [5.428, 4.686, 4.285], [9.374, 11.862, 7.452], [2.388, 6.325, 10.506], [0.056, 6.675, 12.972], [1.276, 8.33, 7.509], [0.713, 9.489, 1.456], [0.821, 13.83, 2.626], [1.139, 2.802, 4.826], [12.004, 9.318, 12.197], [8.043, 1.852, 9.399], [2.76, 12.336, 13.845], [0.16, 10.959, 4.971], [4.153, 10.065, 5.928], [9.599, 11.882, 13.273], [7.352, 9.134, 8.811], [12.14, 8.689, 3.66], [5.815, 7.191, 1.677], [2.861, 5.016, 0.142], [9.501, 6.129, 10.507], [14.137, 5.252, 2.139], [13.589, 5.944, 5.896], [7.859, 2.116, 4.312], [6.344, 10.926, 12.796], [2.366, 1.417, 13.375], [7.902, 3.746, 12.448], [11.119, 0.04, 9.234], [9.39, 11.656, 3.664]], "Te": [[13.07, 4.519, 9.677], [11.337, 8.33, 8.131], [5.668, 12.503, 8.432], [2.466, 7.23, 3.964], [4.806, 6.28, 7.631], [9.201, 8.632, 0.915], [13.218, 11.276, 8.83], [1.983, 2.396, 9.598], [10.398, 1.452, 12.749], [12.025, 2.124, 1.498], [10.563, 3.582, 7.186], [5.971, 0.172, 12.753], [4.991, 10.42, 2.224], [13.332, 12.929, 13.813], [1.474, 12.984, 10.5], [5.914, 6.788, 11.751], [4.093, 1.59, 2.301], [4.987, 2.407, 7.114], [5.516, 13.513, 4.3], [12.223, 14.037, 5.539], [7.414, 0.05, 0.906]]}}, "structure_relaxed_by_dft": {"cubic_cell_side_angstrom": 14.38, "positions_angstrom": {"Ge": [[10.008, 9.227, 3.321], [4.535, 3.535, 0.656], [1.002, 4.591, 11.569], [3.078, 0.526, 11.579], [9.157, 6.127, 14.065], [6.022, 11.726, 5.922], [4.458, 10.694, 14.117], [8.326, 10.837, 5.602], [14.242, 3.005, 1.036], [12.869, 6.884, 0.532], [7.709, 11.403, 0.575], [13.541, 4.246, 4.417], [0.457, 13.312, 5.014], [0.664, 4.476, 7.497], [6.721, 0.831, 6.092], [5.005, 1.454, 9.368], [3.142, 7.242, 0.98], [10.067, 13.894, 0.421], [5.625, 2.702, 12.942], [12.373, 13.686, 2.173], [13.194, 10.711, 2.756], [2.41, 10.255, 3.286], [8.612, 7.719, 12.032], [2.335, 6.389, 8.068], [11.531, 10.585, 14.348], [5.474, 8.187, 9.66], [12.434, 6.71, 11.526], [6.214, 4.873, 1.851], [1.381, 1.833, 2.664], [1.091, 10.807, 13.523], [7.113, 4.659, 10.423], [0.104, 2.534, 12.911]], "Sb": [[8.736, 4.145, 1.485], [3.079, 11.641, 7.797], [12.958, 0.358, 11.982], [8.931, 14.183, 10.907], [1.171, 8.856, 10.145], [0.404, 0.155, 8.609], [7.838, 4.417, 5.682], [9.396, 1.1, 7.457], [9.82, 5.485, 3.765], [3.786, 10.176, 10.601], [2.438, 14.223, 6.551], [11.141, 3.035, 4.523], [8.98, 6.98, 8.276], [10.903, 10.343, 10.189], [5.382, 7.762, 3.864], [11.854, 11.327, 6.38]], "Se": [[4.663, 3.551, 10.908], [11.437, 5.316, 13.541], [3.246, 8.942, 12.986], [8.627, 8.459, 5.141], [5.511, 5.029, 4.134], [9.439, 11.916, 7.41], [2.548, 6.623, 10.47], [0.158, 6.7, 13.069], [1.29, 8.55, 7.579], [0.65, 9.583, 1.396], [0.771, 13.832, 2.672], [0.946, 2.63, 4.889], [12.256, 9.419, 12.267], [7.814, 1.749, 9.518], [2.882, 12.435, 14.141], [0.226, 10.916, 4.958], [4.215, 10.173, 5.897], [9.7, 11.921, 13.294], [7.617, 9.14, 9.015], [12.246, 8.624, 3.742], [5.723, 7.183, 1.244], [2.792, 4.986, 0.045], [9.605, 5.908, 10.598], [14.211, 5.142, 2.2], [13.843, 6.014, 5.952], [7.834, 2.214, 4.317], [6.418, 10.987, 12.849], [2.037, 1.298, 13.626], [7.81, 3.631, 12.622], [10.968, 14.335, 9.306], [9.52, 11.582, 3.617]], "Te": [[13.416, 4.643, 9.713], [11.475, 8.318, 8.284], [5.749, 12.639, 8.368], [2.571, 7.487, 3.813], [4.979, 6.54, 7.643], [9.249, 8.635, 0.898], [13.227, 11.41, 8.891], [2.049, 2.216, 9.709], [10.421, 1.391, 12.837], [11.909, 2.024, 1.739], [10.433, 3.797, 7.38], [5.733, 0.093, 12.797], [5.166, 10.511, 2.229], [13.348, 12.875, 14.06], [1.512, 12.901, 10.706], [6.055, 6.788, 11.866], [3.991, 1.783, 2.505], [5.063, 2.725, 7.0], [5.543, 13.62, 4.267], [12.415, 14.084, 5.696], [7.439, 14.339, 0.832]]}}, "run_times": ["melt and quench on a learned NEP in LAMMPS, and an anneal on PET-MAD-S 1.6, 6 runs (100 atoms): 666 to 1,255 s each on 4 vCPUs (AMD EPYC, Intel Xeon).", "r²SCAN+rVV10 relaxation in VASP, 6 runs (100 atoms): 450 to 1,329 s each on 16 vCPUs (AMD EPYC, Intel Xeon).", "r²SCAN response to a field in VASP, 3 runs (100 atoms): 1,581 to 3,539 s each on 16 vCPUs (AMD EPYC, Intel Xeon).", "r²SCAN+rVV10 force constants in VASP, 3 runs (100 atoms): 361 to 486 s each on 16 vCPUs (AMD EPYC, Intel Xeon).", "r²SCAN+rVV10 elastic constants in VASP, 6 runs (100 atoms): 641 to 1,230 s each on 16 vCPUs (AMD EPYC, Intel Xeon).", "HSE06 levels in VASP, 4 runs (100 atoms): 153 to 192 s each on 16 vCPUs (AMD EPYC, Intel Xeon).", "r²SCAN optical spectrum in VASP, 4 runs (100 atoms): 334 to 633 s each on 16 vCPUs (AMD EPYC, Intel Xeon).", "r²SCAN response to a field in VASP, with no result: 76 s on 16 vCPUs (Intel Xeon)."]}